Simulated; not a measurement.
{"formula": "CuRhO2", "space_group": "P6_3/mmc", "property": "band gap", "method": {"name": "HSE06, without phonons or spin–orbit coupling, but for the values that name the coupling", "program": "dft"}, "notes": ["HSE06's band edges were sought on its k-mesh, at points where the ground state's bands lie at or near their edges, and where its own levels pointed to a narrower gap. So a place that symmetry doesn't fix is usually taken from those bands, and is only rough.", "Coordinates of k are in the reciprocal axes of the conventional cell."], "structure": {"cell": {"a": 3.085, "c": 11.351}, "sites": [["Cu", "2c", "1/3", "2/3", 0.25], ["Rh", "2a", 0, 0, 0], ["O", "4f", "1/3", "2/3", 0.0892]], "relaxed_in": "r²SCAN", "starting_structure": "a calculated one from the Open Quantum Materials Database"}, "values": {"band_gap_eV": 2.25, "gap_type": "indirect", "valence_top_at": "H", "conduction_bottom_at": "near k = (0.32, 0, 0)", "least_direct_gap_eV": 3.0, "least_direct_gap_at": "near k = (0.33, 0, 0)", "band_gap_with_spin_orbit_eV": 2.23}, "measured": ["Measured on CuRhO2 (3-layer polytype, R-3m): band gap 1.9 eV (powder, absorption edge in diffuse reflectance).", "Measured on CuRhO2 (R-3m): optical gap 1.9 eV (roughly, at an unstated temperature, by diffuse reflectance, on a powder)."], "ground_state": {"method": "r²SCAN", "program": "dft", "energy_above_hull_meV_per_atom": 0, "band_gap_eV": 1.0, "magnetic_order": "none"}, "notes_on_the_results": {"notes": ["The gap with spin–orbit coupling is HSE06's, less the 0.02 eV that the coupling takes from the gap in r²SCAN on this structure."], "on_the_method": {"known_error": "In our tests on 13 compounds of Ru, Rh or Os without moments, to which it gave under 2.3 eV, HSE06's gap was always wider than the measured one, by 0.35 eV on average."}}, "run_times": {"this_property": ["HSE06 single point with band energies (8 atoms, 243 k-points, bands at 7 k-points): 20 s on 16 vCPUs (AMD EPYC).", "r²SCAN+SOC single point with band energies (8 atoms, 128 k-points, with a search for the band edges over many further k-points): 8 s on 16 vCPUs (AMD EPYC).", "Together these used 7.5 vCPU-minutes.", "Of these, the runs added for a study of the band edges with spin–orbit coupling (methods run: r²SCAN+SOC) used 2.1 vCPU-minutes.", "A calculation may also rest on runs that weren't added for it."]}}